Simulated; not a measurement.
{"formula": "Zr4Nb2C3Sb3", "space_group": "C2/c", "property": "Bader charges", "method": {"name": "r²SCAN, with Bader's analysis of the density", "program": "our DFT code", "known_error": "In our tests on over 100 crystals, our DFT code's and VASP's mean charges of an element differed by 0.01 e in the median, and by about 0.3 e at most, in perchlorates, where our DFT code's match a calculation with all the electrons."}, "notes": ["A Bader charge is not an oxidation state: in a salt it's usually smaller, and in an alloy it also counts how the atoms share the space.", "Our own script averages the atoms' charges, and gives any maximum of the density on a bond between two like atoms of a non-metal or metalloid to those atoms.", "Electrons between the atoms, as in an electride, count as an atom's unless the density has a maximum there.", "The values leave out spin–orbit coupling."], "structure": {"cell": {"a": 10.316, "b": 5.985, "c": 13.879, "beta": 104.33}, "sites": [["Zr", "8f", 0.1136, 0.0807, 0.0903], ["Zr", "8f", 0.2185, 0.0845, 0.4098], ["Nb", "8f", 0.0581, 0.4152, 0.9202], ["C", "4c", 0.25, 0.25, 0], ["C", "8f", 0.0824, 0.2527, 0.5], ["Sb", "4e", 0, 0.9003, 0.25], ["Sb", "8f", 0.1587, 0.424, 0.2496]], "relaxed_in": "r²SCAN", "starting_structure": "a calculated one from the Open Quantum Materials Database"}, "values": {"mean_charges_e": {"Zr": 1.66, "Nb": 1.31, "C": -2.07, "Sb": -1.01}, "mean_basin_volumes_Å3": {"Zr": 13.5, "Nb": 14.3, "C": 14.3, "Sb": 27.4}}, "ground_state": {"method": "r²SCAN", "program": "our DFT code", "energy_above_hull_meV_per_atom": 51, "magnetic_order": "none"}, "run_times": {"this_property": ["Our DFT code, r²SCAN single point with Bader charges (24 atoms, 243 k-points): 40 s on 16 vCPUs (Intel Xeon)."]}}